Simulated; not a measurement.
{"film": "amorphous Nb₂O₅", "guest": "Sb", "charge": "+3", "method": "Plane-wave PAW DFT in our DFT code, at Γ, in fixed periodic cells with one added atom of the guest. Many starts were proposed by a learned potential, and r²SCAN found every structure here, with a cutoff of 330 eV, coarse grids and a held total spin. Energies are single points at those structures, with a free spin and the program's search for lower electronic states, in r²SCAN, r²SCAN+rVV10 and PBEsol at 570 eV, and in HSE06 and DD-PBE0 at 510 eV. (The cutoffs are smooth, and the program's warnings quote their upper ends, 10% higher.) Another method may prefer another site, spin or path than r²SCAN's. DD-PBE0 is PBE0 with 1/ε∞ of exact exchange, here 0.21. A full shell with a wide gap was tested for a magnetic state only in r²SCAN. There is no spin–orbit coupling, and no thermal or zero-point term. A cell's highest filled and lowest empty Kohn–Sham levels are given where they lie at the guest, shifted for its images, which can put them outside the gap.", "cells": "The film is modelled by 6 periodic cells, with no surface, which were chosen from 8 for a low energy and a wide gap. First the learned potential PET-MAD-S 1.6 quenched them from the melt at a median rate of about 60 K/ps, with springs to keep hot anions from pairing. r²SCAN, in an earlier build of our DFT code, then aged each by keeping whichever of over 100 local disturbances lowered it, and r²SCAN+rVV10 relaxed it to zero stress. This record uses 2 of them.", "check_against_measurements": "This film and charge haven't been checked. In the method's main check, which it missed, singly charged ions' barriers in SiO₂ and As₂Se₃ were about a quarter too low. Six looser comparisons were from 56% too low to 31% too high, and four disputed or doubtful measurements were missed by factors of 2 to 9.", "known_errors": "Cells' barriers scatter by a median 21% of their mean. A missed chain leaves a barrier too high, and a missed site too low. Searched twice as hard from another seed, 11 barriers under 2.8 eV moved by a mean of 7% (37% at worst). Higher ones are usually too high: 11 moved by a mean of 12% (39% at worst), mostly downwards. The RPA, at r²SCAN's structures, differed from 113 full shells' barriers by a mean of 4%, and VASP's r²SCAN from 14 barriers by 1%. In cells four times as large, 9 barriers at charge +1 moved by a mean of 1.4%, and 3 other saddles weren't found again. Real films have rarer and deeper traps, and other defects, than a few small cells do.", "film_alone": {"atoms_in_a_cell": {"Nb": 30, "O": 75}, "density_g_per_cm3": 4.68, "r²SCAN_permittivity_at_Γ_as_a_median_of_three_cells": {"static": 28.26, "optical": 4.8}, "gap_at_Γ_eV": {"r²SCAN": 3.12, "r²SCAN+rVV10": 3.12, "PBEsol": 2.72, "HSE06": 4.12, "DD-PBE0": 4.53}}, "definitions": "A cell's barrier is the highest top on the lowest chain of hops found that takes the guest from its lowest site to a site at least 10 Å away, and counts from the lowest site. The search, in r²SCAN, pulled the guest from the low sites in many directions, ran elastic bands between some of them, converged the saddles that mattered, and relaxed to both sides of each. The other methods were run only at the first site and r²SCAN's one or two highest tops, so they can miss their own highest. It's that atom's own barrier, with no field and no other defect. The charge is the whole cell's, and the barrier has no correction for its images. The film's strain energy is that of its atoms as they stand, with the guest taken away, over the untouched film. Its lasting change compares the last site with the first, each emptied and relaxed. Two of the film's atoms count as bonded up to 0.33 Å over their covalent radii's sum, unless both are Si, Ge, B or P and they share two or more N, O or C neighbours. A bond is listed as broken or made only if their distance also changes by over 0.5 Å, and a metal's contacts with metals, Si or Ge aren't listed.", "this_charge's_mean_energy_over_the_stablest_at_mid-gap_eV": {"r²SCAN": 0.0, "HSE06": 0.12}, "methods_spread_percent_of_r²SCAN's": 16, "methods_agree_on_the_cells'_order": true, "by_cell": {"cell 1": {"search": "4 paths that a learned potential proposed, 423 pulls and 12 bands met 235 sites and 30 converged saddles, in 20,019 force calls, of which the last 9,800 gained little or nothing.", "r²SCAN": {"lowest_site": {"film's_bonds_changed": {"broken": {"Nb–O": 3}, "made": {"Nb–O": 1}}, "neighbours_Å": "O 1.96, O 2.03, O 2.07", "guest's_Bader_charge_e": 2.06, "cell's_moment_μB": 0, "film's_strain_energy_eV": 4.12, "atoms_within_3.6_Å_of_the_guest_xyz": "O 1.66 -0.83 -0.63; O 1.09 1.71 0.11; O -0.34 0.81 -1.87; O -0.27 -2.59 -0.51; O -0.96 -1.90 2.14; Nb 0.36 2.68 -1.52; O -2.48 0.73 1.96; O -0.16 0.43 3.25; O -1.25 3.01 -0.45; Nb 1.24 -2.54 -1.69"}, "highest_top": {"distance_from_the_lowest_site_Å": 5.8, "film's_bonds_changed_since_then": {"broken": {"Nb–O": 1}, "made": {"Nb–O": 3}}, "neighbours_Å": "O 2.06, O 2.08, O 2.14, O 2.34, O 2.47, O 2.52", "guest's_Bader_charge_e": 2.04, "cell's_moment_μB": 0, "highest_filled_level": {"over_the_film's_valence_edge_eV": 0.36, "share_on_the_guest": 0.26}, "film's_strain_energy_eV": 5.07}, "hops": [{"top_eV": 1.25, "neighbours_at_the_top_Å": "O 1.98, O 1.99, O 2.59, O 2.64", "next_site_eV": 0.37, "neighbours_there_Å": "O 1.94, O 2.01, O 2.03", "guest_moves_Å": 2.8, "film's_largest_move_Å": 1.3, "lesser_sites_passed": 5}, {"top_eV": 2.18, "neighbours_at_the_top_Å": "O 1.88, O 2.01, O 2.29", "next_site_eV": 1.22, "neighbours_there_Å": "O 2.00, O 2.12, O 2.18, O 2.23, O 2.54", "guest_moves_Å": 2.9, "film's_largest_move_Å": 0.9}, {"top_eV": 2.78, "neighbours_at_the_top_Å": "O 1.97, O 2.09, O 2.16, O 2.37", "next_site_eV": 1.18, "neighbours_there_Å": "O 2.07, O 2.08, O 2.09, O 2.50, O 2.54, O 2.64", "guest_moves_Å": 3.9, "film's_largest_move_Å": 0.7, "lesser_sites_passed": 3}, {"top_eV": 2.25, "neighbours_at_the_top_Å": "O 2.03, O 2.03, O 2.09", "next_site_eV": 1.26, "neighbours_there_Å": "O 2.01, O 2.04, O 2.08, O 2.52", "guest_moves_Å": 4.2, "film's_largest_move_Å": 0.5, "lesser_sites_passed": 5}, {"top_eV": 3.37, "neighbours_at_the_top_Å": "O 2.06, O 2.08, O 2.14, O 2.34, O 2.47, O 2.52", "next_site_eV": 1.7, "neighbours_there_Å": "O 2.01, O 2.04, O 2.10, O 2.44, O 2.48", "guest_moves_Å": 3.5, "film's_largest_move_Å": 0.8}, {"top_eV": 3.17, "top_is": "the highest point of a pull or a band, as no saddle converged", "next_site_eV": 0.12, "neighbours_there_Å": "O 1.91, O 1.96, O 2.04", "guest_moves_Å": 4.9, "film's_largest_move_Å": 2.3, "lesser_sites_passed": 3}], "film's_bonds_changed_at_the_end": {"broken": {"Nb–O": 3}, "made": {"Nb–O": 5}}, "lasting_change_in_the_film_eV": 1.35}}, "cell 2": {"search": "5 paths that a learned potential proposed, 156 pulls and 13 bands met 143 sites and 18 converged saddles, in 9,586 force calls, of which the last 5,130 gained little or nothing.", "r²SCAN": {"lowest_site": {"film's_bonds_changed": {"broken": {"Nb–O": 5}, "made": {"Nb–O": 4}}, "neighbours_Å": "O 2.00, O 2.00, O 2.08, O 2.55", "guest's_Bader_charge_e": 2.1, "cell's_moment_μB": 0, "highest_filled_level": {"over_the_film's_valence_edge_eV": -0.01, "share_on_the_guest": 0.26}, "film's_strain_energy_eV": 2.64}, "highest_top": {"distance_from_the_lowest_site_Å": 4.5, "film's_bonds_changed_since_then": {"broken": {"Nb–O": 4}, "made": {"Nb–O": 5}}, "neighbours_Å": "O 1.91, O 2.03, O 2.12, O 2.62, Nb 2.76", "guest's_Bader_charge_e": 2.03, "cell's_moment_μB": 0, "highest_filled_level": {"over_the_film's_valence_edge_eV": -0.16, "share_on_the_guest": 0.18}, "film's_strain_energy_eV": 5.06}, "hops": [{"neighbours_at_the_top_Å": "O 2.00, O 2.01, O 2.31, O 2.45", "neighbours_there_Å": "O 1.94, O 2.03, O 2.07", "guest_moves_Å": 2.5, "film's_largest_move_Å": 0.9, "lesser_sites_passed": 2}, {"neighbours_at_the_top_Å": "O 1.94, O 2.00, O 2.49, O 2.50", "neighbours_there_Å": "O 1.98, O 2.02, O 2.16, O 2.34", "guest_moves_Å": 1.9, "film's_largest_move_Å": 2.4, "lesser_sites_passed": 3}, {"neighbours_at_the_top_Å": "O 1.91, O 2.03, O 2.12, O 2.62, Nb 2.76", "neighbours_there_Å": "O 2.03, O 2.06, O 2.08, O 2.34", "guest_moves_Å": 5.2, "film's_largest_move_Å": 0.4, "lesser_sites_passed": 4}, {"neighbours_at_the_top_Å": "O 1.93, O 2.09, O 2.24, O 2.55, O 2.60", "neighbours_there_Å": "O 1.92, O 2.01, O 2.12, O 2.48", "guest_moves_Å": 2.5, "film's_largest_move_Å": 0.4, "lesser_sites_passed": 1}, {"neighbours_at_the_top_Å": "O 1.94, O 2.01, O 2.07, Nb 3.15", "neighbours_there_Å": "O 2.04, O 2.12, O 2.14, O 2.17, O 2.34", "guest_moves_Å": 3.3, "film's_largest_move_Å": 0.6, "lesser_sites_passed": 1}, {"neighbours_at_the_top_Å": "O 1.95, O 2.00, O 2.55, O 2.59", "neighbours_there_Å": "O 2.05, O 2.05, O 2.13, O 2.33, O 2.60", "guest_moves_Å": 2.5, "film's_largest_move_Å": 0.4}], "film's_bonds_changed_at_the_end": {"broken": {"Nb–O": 4}, "made": {"Nb–O": 5}}, "lasting_change_in_the_film_eV": 0.67}}}, "doubts": ["Some of these results are doubtful; see the notes after them."], "notes_on_the_results": {"doubts": ["In cell 1 the guest leaves the film damaged, so a lower way probably exists, which may be a collective one."]}, "run_times": ["further relaxations at one charge, in r²SCAN at the searches' cutoff, in our DFT code (106 atoms): 94 s on one H200.", "a stretch of the search for hops, in r²SCAN at the searches' cutoff, in our DFT code, 2 runs (106 atoms): 410 to 491 s each on one H200.", "searches for saddles and their ends with a learned potential, and not DFT, 4 runs (106 atoms): 516 to 846 s each on one shared H100.", "saddles from proposed paths, in r²SCAN at the searches' cutoff, in our DFT code (106 atoms): 69 s on one H200.", "a stretch of the search for hops, in r²SCAN at the searches' cutoff, in our DFT code, 3 runs (106 atoms): 454 to 1,081 s each on one H100.", "bands that could complete a lower chain, in r²SCAN at the searches' cutoff, in our DFT code, 2 runs (106 atoms): 63 to 94 s each on one H100.", "single points in r²SCAN, with the search for lower states, in our DFT code, 8 runs (105 to 106 atoms): 91 to 728 s each on 8 vCPUs (AMD EPYC 9755).", "single points in r²SCAN, then r²SCAN+rVV10, then PBEsol, with the search for lower states, in our DFT code, 4 runs (106 atoms): 141 to 214 s each on 8 vCPUs (AMD EPYC 9755).", "single points in HSE06, then DD-PBE0, with the search for lower states, in our DFT code, 4 runs (106 atoms): 15 to 20 s each on one H100.", "relaxations of the film with the guest taken out, in r²SCAN at the searches' cutoff, in our DFT code, 2 runs (105 atoms): 313 to 344 s each on 4 vCPUs (AMD EPYC 9755).", "further relaxations at one charge, in r²SCAN at the searches' cutoff, in our DFT code (106 atoms): 68 s on one H100.", "saddles from proposed paths, in r²SCAN at the searches' cutoff, in our DFT code (106 atoms): 111 s on one H100."]}